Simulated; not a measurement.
{"formula": "CaZn3Al", "space_group": "I4mm", "property": "electric field gradients and quadrupole couplings", "method": {"name": "r²SCAN", "program": "dft", "known_error": "In our tests on 74 crystals, 83 quadrupole couplings of various elements lay typically 10% from the measured ones, and within 25% four times in five, though small ones can be far off."}, "caution": "Some of these results are doubtful; see the notes after them.", "values": {"sites": null}, "structure": {"cell": {"a": 4.218, "c": 10.708}, "sites": [["Ca", "2a", 0, 0, 0], ["Zn", "2a", 0, 0, 0.3884], ["Zn", "4b", 0, 0.5, 0.2569], ["Al", "2a", 0, 0, 0.6229]], "relaxed_in": "r²SCAN", "starting_structure": "a calculated one from the Alexandria database"}, "ground_state": {"method": "r²SCAN", "program": "dft", "energy_above_hull_meV_per_atom": 56, "magnetic_order": "none"}, "notes_on_the_results": {"notes": ["The gradients are for atoms at rest. Vzz is the tensor's principal value of largest size, in 10²¹ V/m², and η its asymmetry. C_Q is the size of eQVzz/h, for ²⁷Al, which has spin 5/2 and Q = +146.6 mb (Stone, IAEA, INDC(NDS)-0833, 2021). A site's number counts its element's sites in the structure's order. None is given as a value, since a gradient at Al didn't settle.", "The gradient at Al didn't settle, since its Vzz of about −0.02 changes by 0.10 on a coarser mesh of k-points.", "Vzz at other sites: Ca +1.01, Zn1 −0.77, Zn2 +1.20 (with η = 0.96, so of unsure sign).", "At another element's site that isn't called unsure, a coarser mesh of k-points may change the gradient by up to a quarter, or by 0.04 × 10²¹ V/m² where it is small."]}, "run_times": {"this_property": ["r²SCAN single point with electric field gradients, 2 runs (5 atoms): 21 s (1,944 k-points) and 37 s (4,000 k-points) on 4 vCPUs (Intel Xeon)."]}}